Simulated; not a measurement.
{"formula": "Ac2MgN2I2", "space_group": "I4/mmm", "property": "refractive index and optical absorption", "method": {"name": "r²SCAN+rVV10 by independent particles, moved to HSE06's gap, without excitons, local fields, phonons or spin–orbit coupling", "program": "dft", "known_error": "In our tests on 54 crystals with direct gaps over 1.2 eV, it missed the refractive index measured below the gap by 3% on average, while Abbe numbers were about a quarter too high, and absorption near the edge was often only half the measured."}, "notes": ["Local fields would lower the index and the absorption most for light polarised perpendicular to its layers. In our tests on four layered semiconductors, that index less the one within the layers was 0.2 to 0.6 too high, so a large birefringence may be half the real one, and a small one many times too small or of the wrong sign. If p, d or f levels of I form a band edge, spin–orbit coupling mixes them, which can brighten a weak or forbidden transition, though not one that parity forbids, and can shrink the spread between polarisations.", "The onsets share the error of HSE06's gap. In our tests on 150 semiconductors to which it gave 1 to 4 eV, HSE06 missed the measured gap by 0.3 eV on average, and was up to about 1 eV too narrow in ionic ones.", "Coordinates of k are in the reciprocal axes of the conventional cell."], "caution": "Some of these results are doubtful; see the notes after them.", "structure": {"cell": {"a": 4.273, "c": 19.506}, "sites": [["Mg", "2a", 0, 0, 0], ["Ac", "4e", 0, 0, 0.418], ["N", "4c", 0, 0.5, 0], ["I", "4e", 0, 0, 0.1758]], "relaxed_in": "r²SCAN+rVV10", "starting_structure": "a calculated one from the Alexandria database"}, "values": {"refractive_index_at_long_wavelengths": 2.34, "electronic_permittivity": 5.5, "refractive_index_at_589_nm": 2.46, "refractive_index_at_589_nm_by_polarisation": {"across c": 2.43, "along c": 2.53}, "birefringence_at_long_wavelengths": 0.079, "birefringence_at_589_nm": 0.093, "abbe_number": null, "onset_of_direct_absorption_at_1_per_μm_eV": 2.73, "onset_above_band_gap_eV": 1.31, "onset_of_direct_absorption_at_10_per_μm_eV": 3.5, "direct_absorption_at_589_nm_per_μm": 0.29, "efficiency_of_an_ideal_solar_cell_0.5_μm_thick_by_direct_absorption_percent": 5.8}, "ground_state": {"method": "r²SCAN+rVV10", "program": "dft", "energy_above_hull_meV_per_atom": 0, "magnetic_order": "none"}, "notes_on_the_results": {"notes": ["Every transition is moved up by 0.58 eV, which makes the least direct gap 1.98 eV, as in HSE06. The band gap in HSE06 is 1.42 eV, and without phonons nothing is absorbed between the two.", "The transition across r²SCAN+rVV10's least direct gap, at the zone-boundary point k = (0, 0, 1), is weak: its Kane energy 2|p|²/m is 0.16 eV, as a mean over polarisations (0.25 across c and 0.00 along c). That is summed over the 2 transitions within about 0.03 eV of the lowest. The first transition at that point whose mean Kane energy is 1 eV or more lies 2.33 eV higher.", "Direct absorption that is under 1 per μm, but can still matter in a thick piece, begins at the least direct gap of 1.98 eV.", "Some polarisation reaches 1 per μm at 2.71 eV, and at 3.42 eV all of them do, a spread of 0.71 eV. By axis, it is first reached at 2.71 eV across c and 3.42 eV along c. In between, the strongest absorption falls back to 0.70 per μm, at 3.37 eV.", "Up to 9 eV, the mean ε₂, smoothed by 0.1 eV, has a peak of 10 at 6.7 eV.", "Light of 589 nm lies above the direct gap, so the index there is the real part of a complex one, which we haven't tested and which can change fast with the wavelength. The mean index rises by 0.0927 from 656 to 486 nm, for an Abbe number of 15.8, which doesn't count, since the crystal absorbs at or near those wavelengths.", "Sunlight (AM1.5G) offers 32.0 mA/cm² above the band gap of 1.42 eV, of which a film 500 nm thick on a mirror, with no reflection at its front, absorbs 5.9 by direct transitions. With only the radiative loss of a perfect absorber with that gap, a film's efficiency would be 5.8%. With so indirect a gap a real film also absorbs with a phonon's help, as silicon does, and could be far more efficient.", "Spin–orbit coupling, which is left out, narrows the least direct gap by 0.05 eV, and may move the onsets by as much.", "The remaining notes are on the crystal's structure and ground state.", "At its size, the gap in r²SCAN+rVV10 is typically 20 to 40% too narrow, by our tests, and can be under half the real one."]}, "run_times": {"this_property": ["HSE06 single point with band energies (7 atoms, 147 k-points, bands at 3 k-points): 27 s on 16 vCPUs (AMD EPYC).", "r²SCAN+rVV10 single point with independent-particle optics, 2 runs (7 atoms, 100 k-points): 23 s (1 k-point for the optics, 36 empty bands) and 2.0 min (57 empty bands, k·p interpolation between the k-points) on 4 vCPUs (AMD EPYC).", "Together these used 17 vCPU-minutes."]}}